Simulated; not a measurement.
{"formula": "V2O3(SO4)2", "space_group": "P2_1/c", "property": "Bader charges", "method": {"name": "r²SCAN, with Bader's analysis of the density", "program": "our DFT code", "known_error": "In our tests on over 100 crystals, our DFT code's and VASP's mean charges of an element differed by 0.01 e in the median, and by about 0.3 e at most, in perchlorates, where our DFT code's match a calculation with all the electrons."}, "notes": ["Sites are numbered by element in the order of the structure's list, and are given only where an element's atoms differ by 0.05 e or more.", "A Bader charge is not an oxidation state: in a salt it's usually smaller, and in an alloy it also counts how the atoms share the space.", "Our own script averages the atoms' charges, and gives any maximum of the density on a bond between two like atoms of a non-metal or metalloid to those atoms.", "The remaining notes are on the crystal's structure and ground state.", "In our tests on thirteen oxides of pentavalent V, the gap in r²SCAN was from 13% narrower than the measured one to 30% wider, and more often wider."], "values": {"mean_charges_e": {"V": 2.33, "S": 4.11, "O": -1.17}, "charges_of_unlike_sites_e": {"O1": -1.38, "O2": -1.33, "O3": -1.34, "O4": -1.32, "O5": -1.32, "O6": -0.59, "O7": -0.94, "O8": -0.6, "O9": -1.32, "O10": -1.38, "O11": -1.34}, "mean_basin_volumes_Å3": {"V": 6.7, "S": 3.4, "O": 15.1}}, "structure": {"cell": {"a": 9.889, "b": 9.01, "c": 9.525, "beta": 105.18}, "sites": [["V", "4e", 0.1689, 0.1292, 0.3582], ["V", "4e", 0.3221, 0.6253, 0.1219], ["S", "4e", 0.0265, 0.7146, 0.927], ["S", "4e", 0.3971, 0.5755, 0.7889], ["O", "4e", 0.0034, 0.5716, 0.8562], ["O", "4e", 0.025, 0.1598, 0.174], ["O", "4e", 0.042, 0.2297, 0.4518], ["O", "4e", 0.1785, 0.7448, 0.9897], ["O", "4e", 0.2507, 0.5153, 0.7484], ["O", "4e", 0.254, 0.6089, 0.2506], ["O", "4e", 0.2586, 0.0374, 0.5207], ["O", "4e", 0.2673, 0.2373, 0.8543], ["O", "4e", 0.409, 0.6773, 0.6701], ["O", "4e", 0.4307, 0.6481, 0.9292], ["O", "4e", 0.4923, 0.0506, 0.2834]], "relaxed_in": "r²SCAN", "starting_structure": "a measured one from the Crystallography Open Database"}, "ground_state": {"method": "r²SCAN", "program": "our DFT code", "energy_above_hull_meV_per_atom": 0, "magnetic_order": "none"}, "notes_on_the_results": {"notes": ["The basins leave out 9% of the cell, where the density is under 0.001 electrons per bohr³."]}, "run_times": {"this_property": ["Our DFT code, r²SCAN single point with Bader charges (60 atoms, 48 k-points): 64 s on 16 vCPUs (AMD EPYC)."]}}